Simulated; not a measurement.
{"formula": "Tl2S", "space_group": "R3", "property": "relaxed structure and ground state", "method": {"name": "OFR2", "program": "VASP 6.6.1", "in_general": "The crystal is relaxed with density functional theory in VASP, a plane-wave PAW code, using OFR2, a meta-GGA functional that takes the density's Laplacian in place of the orbitals' kinetic energy, with spin. DFT starts from a learned potential's guess (PET-MAD or PET-OMat) where that lies near the starting structure, and from the starting structure too where the guess goes far. A few collinear magnetic orders are tried wherever a moment survives, and the relaxation keeps the starting symmetry unless such an order lowers it. All this is at 0 K, for perfectly ordered crystals, without zero-point energy, spin–orbit coupling, a Hubbard U or long-range dispersion forces. VASP gives the energies, forces and stresses, and our own optimiser moves the atoms and the cell, with the stress corrected for the finite cutoff. In our tests 14 of 17 magnets with up to four atoms gave a result, for 4 to 38 core-hours each, and most larger ones hadn't after three hours on 16 CPUs. Its stress missed its energy's slope by enough to move the volumes of elemental H, Mn and Fe by 4 to 5%, and its forces on Zr were noisy by up to 0.08 eV/Å. Two elements that it doesn't take here converged in it to energies that seem too low by over 0.1 eV per atom, and a compound could do the same.", "caveats": ["Spin–orbit coupling, which is left out, may narrow or close this gap. In our tests on 202 insulators with thallium, pooled over methods from PBE and r²SCAN to hybrids and G₀W₀, it took 0.15 eV off the gap in the median, and up to 1.0.", "In our tests this functional took one or more elements, which it isn't run on, to energies that seem too low by over 0.1 eV per atom. A compound could do the same."]}, "values": {"volume_Å3_per_atom": 28.91, "density_g_per_cm3": 8.44, "formation_energy_eV_per_atom": -0.382, "band_gap_eV": 0.95, "least_direct_gap_eV": 1.12, "magnetic_order": "none"}, "structure": {"cell": {"a": 12.207, "c": 18.145}, "sites": [["Tl", "9b", 0.0779, 0.8745, 0], ["Tl", "9b", 0.0945, 0.5626, 0.9816], ["Tl", "9b", 0.0953, 0.568, 0.3132], ["Tl", "9b", 0.198, 0.4256, 0.8476], ["Tl", "9b", 0.2058, 0.0798, 0.8292], ["Tl", "9b", 0.2066, 0.0829, 0.4955], ["S", "3a", 0, 0, 0.1108], ["S", "3a", 0, 0, 0.3875], ["S", "3a", 0, 0, 0.7209], ["S", "9b", 0.0019, 0.6608, 0.1025], ["S", "9b", 0.0065, 0.3405, 0.7254]], "relaxed_in": "OFR2", "starting_structure": "a measured one from the Crystallography Open Database", "before_relaxation": {"space_group": "R3", "cell": {"a": 12.15, "c": 18.19}, "sites": [["Tl", "9b", 0.0773, 0.8743, 0], ["Tl", "9b", 0.0935, 0.562, 0.9812], ["Tl", "9b", 0.0948, 0.5679, 0.3122], ["Tl", "9b", 0.1986, 0.426, 0.8494], ["Tl", "9b", 0.2045, 0.0791, 0.8298], ["Tl", "9b", 0.2066, 0.0821, 0.496], ["S", "3a", 0, 0, 0.1146], ["S", "3a", 0, 0, 0.3859], ["S", "3a", 0, 0, 0.7187], ["S", "9b", 0.0025, 0.663, 0.105], ["S", "9b", 0.0099, 0.3425, 0.7248]]}}, "measured": ["Measured at an unlisted temperature: a = 12.150 Å and c = 18.190 Å (Giester et al., Journal of Solid State Chemistry, 2002; COD 9012277). The relaxed volume is 0.7% larger. In the measured cell, the relaxed fractional coordinates put every atom within 0.07 Å of its measured place."], "notes_on_the_results": {"notes": ["Relaxed Tl₂S: space group R3, 27 atoms in the primitive cell, 28.91 Å³ per atom, 8.44 g/cm³", "Neighbours: Tl1 has 3 S (1 at 2.83, 1 at 2.95 and 1 at 2.96 Å) and 6 Tl at 3.54 to 3.80 Å. Tl2 and Tl4 have 3 S at 2.85 to 3.00 Å and 4 Tl at 3.51 to 3.66 Å. Tl3 has 3 S (1 at 2.87, 1 at 2.88 and 1 at 3.04 Å) and 5 Tl at 3.54 to 3.65 Å. Tl5 has 3 S (1 at 2.84, 1 at 2.95 and 1 at 2.96 Å) and 2 Tl at 3.55 and 3.65 Å [TlS₃, with angles of 88 and 91°]. Tl6 has 3 S (1 at 2.84, 1 at 2.92 and 1 at 2.94 Å) and 3 Tl (1 at 3.61 and 2 at 3.65 Å). S1, S2, S3, S4 and S5 have 6 Tl at 2.83 to 3.04 Å [STl₆ octahedron, angles 73 to 109°].", "The strongest bonds, judged by their lengths, form layers, and the shortest contact between those is Tl–Tl at 3.51 Å.", "DFT ends in this structure both from the starting structure and from a learned potential's guess.", "Formation energy: −0.382 eV per atom, from hcp Tl (space group P6_3/mmc) and orthorhombic S₈ (space group Fddd).", "Magnetism: no moments survive from a start with parallel spins.", "Band gap (OFR2): 0.95 eV, indirect, from Γ to the zone-boundary point k = (0, 0.5, 1). The least direct gap is 1.12 eV, at a point near k = (0.06, 0.18, 0.46). Spin–orbit coupling, which is left out, may narrow or close this gap. In our tests on 202 insulators with thallium, pooled over methods from PBE and r²SCAN to hybrids and G₀W₀, it took 0.15 eV off the gap in the median, and up to 1.0. Here k is in the reciprocal axes of the conventional cell."]}, "run_times": {"this_calculation": ["The learned potential PET-MAD, first guess at the structure, which DFT may not use (27 atoms): 13 s on 4 vCPUs (AMD EPYC).", "VASP, OFR2 single point, 2 runs (27 atoms, 9 k-points, spin-polarised, light settings): 5.8 min each on 16 vCPUs (AMD EPYC).", "The learned potential PET-OMat, finite-difference Hessian to precondition DFT's relaxation, 4 runs (27 atoms): 8 to 19 s each on 4 vCPUs (AMD EPYC), summing to 58 s.", "VASP, OFR2 relaxation, 3 runs (27 atoms): from 15 min (4 k-points, 6 steps) to 28 min (9 k-points, 9 steps) on 16 vCPUs (AMD EPYC), summing to 63 min.", "VASP, OFR2 relaxation (27 atoms, 32 k-points, 3 steps): 12 min on 32 vCPUs (AMD EPYC).", "VASP, OFR2 single point with band energies (27 atoms, 32 k-points, bands at 122 k-points): 55 min on 16 vCPUs (AMD EPYC).", "Together these used 41 vCPU-hours."]}}